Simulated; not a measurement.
{"formula": "PtS2", "space_group": "P-3m1", "property": "relaxed structure and ground state", "method": {"name": "PBE", "program": "VASP 6.6.1", "in_general": "The crystal is relaxed with density functional theory in VASP, a plane-wave PAW code, using PBE, a GGA functional, with spin. DFT starts from a learned potential's guess (PET-MAD or PET-OMat) where that lies near the starting structure, and from the starting structure too where the guess goes far. A few collinear magnetic orders are tried wherever a moment survives, and the relaxation keeps the starting symmetry unless such an order lowers it. All this is at 0 K, for perfectly ordered crystals, without zero-point energy, spin–orbit coupling, a Hubbard U or long-range dispersion forces. VASP gives the energies, forces and stresses, and our own optimiser moves the atoms and the cell, with the stress corrected for the finite cutoff."}, "caution": "Some of these results are doubtful; see the notes after them.", "values": {"volume_Å3_per_atom": 23.96, "density_g_per_cm3": 5.99, "formation_energy_eV_per_atom": -0.371, "band_gap_eV": 1.47, "least_direct_gap_eV": 1.55, "magnetic_order": "none"}, "structure": {"cell": {"a": 3.576, "c": 6.492}, "sites": [["Pt", "1a", 0, 0, 0], ["S", "2d", "1/3", "2/3", 0.1891]], "relaxed_in": "PBE", "starting_structure": "a measured one from the Crystallography Open Database", "before_relaxation": {"space_group": "P-3m1", "cell": {"a": 3.537, "c": 5.019}, "sites": [["Pt", "1a", 0, 0, 0], ["S", "2d", "1/3", "2/3", 0.25]]}}, "measured": ["Measured at an unlisted temperature: a = 3.537 Å and c = 5.019 Å (Zeitschrift für Physikalische Chemie, Abteilung B: Chemie der Elementarprozesse, Aufbau der Materie 2, 349, 1929; COD 1541044). Cells that old were often given in kX units, and so may be 0.2% too short. The relaxed volume is 32.2% larger. In the measured cell, the relaxed fractional coordinates put every atom within 0.31 Å of its measured place."], "notes_on_the_results": {"notes": ["Relaxed PtS₂: space group P-3m1, 3 atoms in the primitive cell, 23.96 Å³ per atom, 5.99 g/cm³", "Neighbours: Pt has 6 S at 2.40 Å [PtS₆ octahedron, angles 84 to 96°]. S has 3 Pt at 2.40 Å. The shortest Pt–Pt distance is 3.58 Å.", "The strongest bonds, judged by their lengths, form layers, and the shortest contact between those is S–S at 4.53 Å.", "DFT ends in this structure from a learned potential's guess, which lay near the starting structure.", "Formation energy: −0.371 eV per atom, from fcc Pt (space group Fm-3m) and orthorhombic S₈ (space group Fddd).", "Magnetism: no moments survive from a start with parallel spins.", "Band gap (PBE): 1.47 eV, indirect, from a point near k = (0.15, 0.15, 0) to a point near k = (0.01, 0.24, 0.31). The least direct gap is 1.55 eV, at a point near k = (0, 0.23, 0.27). Here k is in the reciprocal axes of the conventional cell."], "on_the_method": {"caveats": ["Its layers, chains or molecules are all but unbound in this functional, so its volume probably depends on where the relaxation stopped."]}}, "run_times": {"this_calculation": ["VASP, PBE single point (3 atoms, 100 k-points, spin-polarised, light settings): 12 s on 16 vCPUs (Intel Xeon).", "The learned potential PET-OMat, finite-difference Hessian to precondition DFT's relaxation, 3 runs (3 atoms): 8 to 10 s each on 4 vCPUs, summing to 26 s.", "VASP, PBE relaxation, 3 runs (3 atoms): from 20 s (75 k-points, 3 steps) to 62 s (100 k-points, 8 steps) on 16 vCPUs, summing to 2.3 min.", "VASP, PBE single point with band energies (3 atoms, 196 k-points, bands at 192 k-points): 31 s on 16 vCPUs (AMD EPYC).", "Together these used 50 vCPU-minutes."]}}